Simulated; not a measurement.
{"formula": "BiCuP2Se6", "space_group": "P-31c", "property": "band gap", "method": {"name": "HSE06, without phonons or spin–orbit coupling, but for the values that name the coupling", "program": "dft", "known_error": "In our tests on 56 compounds of Tl, Pb or Bi, HSE06 without spin–orbit coupling missed the measured gap by 0.5 eV on average, and was usually too wide."}, "notes": ["HSE06's band edges were sought on its k-mesh, at points where the ground state's bands lie at or near their edges, and where its own levels pointed to a narrower gap. So a place that symmetry doesn't fix is usually taken from those bands, and is only rough.", "The change that spin–orbit coupling makes to the gap is from HSE06 made self-consistent with it.", "In our tests on 16 gaps under 4 eV, HSE06 with the coupling was 0.2 eV narrower than measured on average, and it can be 1 eV narrower in an ionic crystal.", "Coordinates of k are in the reciprocal axes of the conventional cell.", "The remaining notes are on the crystal's structure and ground state.", "The ground state's band edges weren't searched for again with spin–orbit coupling, so its gap with that may be too wide. The ground state's two gaps alone don't show whether spin–orbit coupling has inverted the bands."], "caution": "The crystal's structure or ground state is in some doubt; see the notes after the results.", "structure": {"cell": {"a": 6.539, "c": 13.308}, "sites": [["Bi", "2c", "1/3", "2/3", 0.25], ["Cu", "2a", 0, 0, 0.25], ["P", "4f", "1/3", "2/3", 0.6649], ["Se", "12i", 0.0299, 0.3261, 0.6203]], "relaxed_in": "r²SCAN+rVV10", "starting_structure": "a calculated one from the Materials Project"}, "values": {"band_gap_eV": 1.69, "gap_type": "indirect", "valence_top_at": "near k = (0.16, 0.16, 0.37)", "conduction_bottom_at": "Γ", "least_direct_gap_eV": 1.75, "least_direct_gap_at": "Γ", "band_gap_with_spin_orbit_eV": 1.37, "gap_type_with_spin_orbit": "indirect, but nearly direct", "least_direct_gap_with_spin_orbit_eV": 1.39}, "measured": ["Measured: band gap 1.2 eV (powder, 295 K, diffuse reflectance)."], "ground_state": {"method": "r²SCAN+rVV10", "program": "dft", "energy_above_hull_meV_per_atom": 18, "band_gap_eV": 0.95, "band_gap_with_spin_orbit_eV": 0.71, "magnetic_order": "none"}, "notes_on_the_results": {"notes": ["The remaining notes are on the crystal's structure and ground state.", "Another structure of this formula, a measured one (COD 4327329) in space group R-3, lies 12 meV per atom below the crystal."]}, "run_times": {"this_property": ["HSE06 single point with band energies, 2 runs (20 atoms): 58 s (12 k-points, bands at 5 k-points) and 77 s (32 k-points, bands at 3 k-points) on 16 vCPUs (AMD EPYC).", "HSE06+SOC single point with band energies (20 atoms, 32 k-points, bands at 1 k-point): 20 min on 8 vCPUs (AMD EPYC).", "Together these used 3.3 vCPU-hours."]}}